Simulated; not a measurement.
{"formula": "Ni2ZrSb", "space_group": "P6_3/mmc", "property": "electron–phonon coupling and superconductivity", "method": {"name": "Harmonic phonons and their coupling to the electrons by linear response in PBEsol, with spin–orbit coupling, and then the isotropic Eliashberg equations, with an assumed μ* of 0.13, the conventional value (arXiv:cond-mat/9604124), which we take at the phonons' root mean square energy", "program": "dft", "known_error": "In our tests on 11 heavy superconductors it gave 0.4 to 3.4 times the measured transition temperatures, and typically 0.8 times."}, "notes": ["The mesh of phonons stands for a supercell 13 Å wide. The electrons' smearing of 0.4 eV, with which the phonons were calculated, can hide a weak charge-density wave. For the sums over the Fermi surface, the phonons and their coupling were interpolated onto a much denser mesh.", "In our test, V and two compounds of Ni got three to five times their measured transitions, and other crystals that are rich in V, Cr or Ni may too.", "Our own script gets the gap at 0 K, which is Δ and not 2Δ, from the isotropic transition by Mitrović's fit, the coherence length from that gap, and the penetration depth from λ and the plasma energy, as means over directions for a crystal without defects.", "It's in PBEsol since we don't run r²SCAN's linear response with spin–orbit coupling."], "caution": "Some of these results are doubtful; see the notes after them.", "values": {"electron_phonon_coupling_lambda": 0.43, "lambda_by_the_element_that_moves": {"Ni": 0.21, "Zr": 0.11, "Sb": 0.11}, "three_lowest_branches_share_of_lambda_percent": 27, "most_strongly_coupled_share_of_the_zone_that_gives_half_of_lambda_percent": 40, "superconducting_temperature_K": 0.51, "superconducting_temperature_at_other_mu_star_K": {"0.10": 1.0, "0.16": 0.2}, "superconducting_temperature_anisotropic_K": 0.68, "superconducting_temperature_by_mcmillans_formula_K": 0.57, "superconducting_temperature_by_allen_and_dynes_formula_K": 0.58, "superconducting_gap_meV": 0.077, "london_penetration_depth_nm": 77, "coherence_length_nm": 520, "sommerfeld_coefficient_with_phonon_enhancement_mJ_per_K2_per_mol_of_formula_units": 10, "states_of_both_spins_at_fermi_level_per_eV_per_atom": 0.75, "plasma_energy_eV": 3.1, "root_mean_square_fermi_speed_1e6_m_per_s": 0.27, "coupling_weighted_logarithmic_mean_phonon_energy_meV": 15, "coupling_weighted_root_mean_square_phonon_energy_meV": 18, "lambda_times_mean_square_phonon_energy_meV2": 130, "phonon_energy_below_which_half_of_lambda_lies_meV": 15, "highest_phonon_energy_meV": 30}, "structure": {"cell": {"a": 4.195, "c": 8.294}, "sites": [["Ni", "4f", "1/3", "2/3", 0.596], ["Zr", "2c", "1/3", "2/3", 0.25], ["Sb", "2a", 0, 0, 0]], "relaxed_in": "r²SCAN", "starting_structure": "a calculated one from the Open Quantum Materials Database"}, "ground_state": {"method": "r²SCAN", "program": "dft", "energy_above_hull_meV_per_atom": 30, "magnetic_order": "none"}, "notes_on_the_results": {"notes": ["The values aren't for the structure given, but for the one to which it relaxes again in PBEsol without spin–orbit coupling, where its volume is 1.9% smaller.", "The density of states is averaged over much less than 0.1 eV, and a mean over that range differs from it.", "The anisotropic transition temperature is from equations that let the gap vary over the Fermi surface, and follow the density of states away from the Fermi level. At a quarter of that temperature, the middle 90% of the states at the Fermi level have gaps of 0.052 to 0.122 meV, a spread of 74% of their mean. With a transition under 1 K, that spread is unsure, and isn't among the values.", "With an eighth of the points on the mesh for the Fermi surface, λ comes out within 1%, and the transition within 0.1 K. The full mesh's density of states is within 3% of the converged one. The phonons' own mesh wasn't refined. At q = (0.5, 0, 0) and q = (0.5, 0, 0.5) in the reciprocal axes of the cell that is given, where a distortion would double the primitive cell, the phonons are merely interpolated, so an instability there could be missed."]}, "run_times": {"this_property": ["PBEsol single point, 2 runs (8 atoms): 8 s (108 k-points) and 18 s (864 k-points) on 4 vCPUs (Intel Xeon).", "PBEsol relaxation (8 atoms, 405 k-points, 5 steps): 21 s on 4 vCPUs (Intel Xeon).", "PBEsol+SOC DFPT electron–phonon coupling with its ground state, Boltzmann resistivity and Eliashberg equations (8 atoms, 486 k-points, 18-point q-mesh, 9,216-point fine k- and q-mesh): 85 min on 60 vCPUs (Intel Xeon).", "Together these used 85 vCPU-hours."]}}